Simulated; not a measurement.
{"formula": "CaV2O6", "space_group": "C2/m", "property": "the electronic and static permittivities, Born charges and optical vibrations at Γ", "method": {"name": "the dielectric response, starting from the crystal as relaxed in BLYP", "program": "our DFT code", "run_in": "BLYP", "as_run": ["Our DFT code calculated the response to a field and the vibrations at Γ by perturbation theory in BLYP, for the relaxed crystal."], "by_quantity": ["birefringence: BLYP, of the electrons alone, at long wavelengths; in size", "refractive index: BLYP, of the electrons alone, at long wavelengths"], "in_general": "Perturbation theory gives the electronic permittivity and, except in most magnets, the Born charges. Where it can't take the ground state's functional, another stands in. Harmonic vibrations give the ions' part. Against measurements, r²SCAN's electronic permittivity was typically 5% off (HSE06's 2%), at worst 31% high or 66% low, and the top frequency 3%. Across 120 crystals, r²SCAN's static permittivity was typically 4% off below 20, and 21% above. Our DFT code gives the electrons' response and force constants. A repeat uses VASP. Our own scripts take slopes where runs give only forces or Berry phases, impose symmetry and sum rules, find the modes, and apply Gonze and Lee's formulas."}, "notes": ["Our DFT code calculated the response to a field and the vibrations at Γ by perturbation theory in BLYP, for the relaxed crystal."], "structure": {"cell": {"a": 11.006, "b": 3.676, "c": 7.286, "beta": 99.8}, "sites": [["Ca", "2a", 0, 0, 0], ["V", "4i", 0.2574, 0, 0.6791], ["O", "4i", 0.1352, 0, 0.781], ["O", "4i", 0.2355, 0, 0.3972], ["O", "4i", 0.3866, 0, 0.8445]], "relaxed_in": "BLYP", "starting_structure": "a calculated one from the Materials Project"}, "values": {"electronic_permittivity": 3.73, "static_permittivity": 12.0, "refractive_index": 1.93, "birefringence": 0.329, "lowest_optical_vibration_at_Γ_in_cm⁻¹": 73, "highest_vibration_at_Γ_without_the_longitudinal_shift_in_cm⁻¹": 957, "highest_vibration_at_Γ_with_the_longitudinal_shift_in_cm⁻¹": 1002}, "notes_on_the_results": {"notes": ["Electronic permittivity ε∞, with the ions held: 4.44 along b, and from 3.16 to 3.58 in the plane of a and c, with a mean of 3.73. Well below the gap and above the vibrations, the mean gives a refractive index of 1.930, and the birefringence is 0.329.", "Born charges in e, as means over directions: Ca +3.07 (principal values +2.45, +3.30 and +3.46), V +4.12 (principal values +2.90, +3.51 and +5.94), O1 −1.44 (principal values −3.01, −0.80 and −0.52), O2 −2.31 (principal values −4.85, −1.76 and −0.32), O3 −1.90 (principal values −3.51, −1.51 and −0.68).", "Static permittivity, with the ions free and the cell held: 19.8 along b, and from 6.90 to 9.46 in the plane of a and c, with a mean of 12.0. Of the 8.32 that the ions add to the mean, 2.20 comes from the vibration at 298 cm⁻¹ (kinetic energy 77% O and 17% Ca), 1.53 from that at 192 cm⁻¹ (80% Ca and 15% O) and 1.48 from that at 243 cm⁻¹ (76% O and 23% V). The lowest vibration that adds 0.1 or more is at 126 cm⁻¹ (98% O), and adds 0.12. The polar vibrations' mean frequency, weighted by what each adds and taken over inverse squares, is 255 cm⁻¹.", "Optical vibrations at Γ, without the longitudinal shift, run from 73 to 957 cm⁻¹, and number 24. The lowest one's kinetic energy is 81% O and 19% V, and the highest one's 80% O and 20% V. With the field that a long polar wave brings, the highest frequency in any direction is 1002 cm⁻¹, and that vibration's kinetic energy is 74% O and 26% V."]}, "run_times": {"this_calculation": ["Our DFT code, BLYP DFPT Γ-point phonons, permittivity and Born charges with their ground state (9 atoms, 108 k-points, 108-point k-mesh for the density and further k-points of its own for the field's response): 46 s on 16 vCPUs (Intel Xeon)."]}}